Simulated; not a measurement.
{"material": "amorphous Co₆₂Fe₁₉B₁₄Si₅", "nominal_atomic_percent": {"B": 14.0, "Co": 62.0, "Fe": 19.0, "Si": 5.0}, "how_its_cells_were_made": "The learned potential PET-OMat-S 1.0 cooled 4 melts of about 100 atoms (starting temperature 2600 to 2700 K) at 70 to 73 K/ps, with its pressure corrected to DFT's, to 45% of their starting temperature, and then to 300 K in a few ps. VASP, in r²SCAN at one k-point, with collinear spin from a ferromagnetic start, then relaxed each glass's atoms and volume at 0 K. So fast a quench leaves more disorder than a real glass has, and the composition may really crystallise or unmix.", "cell": "Number 1 of 4. One cell's values scatter about the glass's.", "atoms_in_the_cell": {"B": 14, "Co": 62, "Fe": 19, "Si": 5}, "structure": {"method": "A learned potential's quench, relaxed in r²SCAN by VASP.", "cubic_cell_side_angstrom": 10.107, "positions_angstrom": {"B": [[1.13, 6.11, 1.42], [3.43, 7.44, 4.05], [6.13, 7.45, 0.81], [6.53, 3.82, 6.6], [10.03, 0.63, 0.8], [4.57, 2.21, 5.67], [9.52, 2.32, 7.9], [0.64, 6.12, 4.26], [9.58, 5.8, 6.61], [0.63, 2.69, 6.6], [7.07, 1.27, 9.8], [8.59, 8.2, 8.8], [3.6, 9.53, 5.99], [8.66, 8.57, 2.87]], "Co": [[5.14, 2.7, 3.67], [3.59, 7.5, 6.03], [1.95, 0.6, 0.74], [8.65, 5.84, 8.42], [5.95, 0.58, 3.74], [6.92, 4.27, 4.42], [8.85, 0.66, 9.14], [9.87, 9.35, 6.66], [2.73, 7.2, 8.21], [4.79, 8.86, 4.4], [6.93, 6.2, 2.64], [1.31, 6.96, 5.96], [3.03, 5.33, 1.52], [2.3, 3.14, 8.26], [7.44, 9.57, 7.6], [6.76, 7.15, 8.97], [0.17, 2.68, 4.45], [0.11, 2.23, 2.15], [1.01, 1.01, 7.96], [8.34, 0.17, 1.8], [8.91, 5.59, 4.66], [6.11, 1.2, 1.5], [9.81, 8.03, 4.45], [0.93, 4.64, 2.95], [6.68, 2.16, 5.5], [8.14, 7.85, 0.98], [9.68, 0.29, 3.97], [8.99, 1.32, 6.17], [7.64, 9.68, 5.04], [1.67, 0.94, 3.15], [9.97, 6.89, 0.06], [5.57, 5.41, 0.71], [0.37, 7.3, 7.99], [8.48, 7.56, 6.61], [7.03, 5.74, 6.37], [7.89, 5.29, 0.57], [4.87, 6.12, 7.49], [9.52, 6.56, 2.46], [5.36, 0.69, 8.72], [4.81, 4.91, 3.09], [6.11, 8.03, 6.29], [7.91, 2.01, 3.49], [4.81, 4.35, 5.56], [1.38, 0.97, 5.61], [0.84, 4.58, 5.67], [5.46, 0.31, 6.33], [4.86, 2.98, 7.55], [5.97, 2.93, 9.84], [3.85, 1.2, 2.13], [8.25, 2.46, 0.99], [3.35, 1.07, 7.17], [3.61, 0.91, 4.59], [0.38, 2.34, 9.79], [4.3, 7.08, 9.83], [2.67, 3.01, 5.89], [1.97, 9.09, 7.13], [4.66, 9.35, 0.83], [6.66, 3.74, 2.06], [6.92, 9.4, 10.01], [0.45, 9.0, 2.03], [8.43, 3.48, 9.1], [1.77, 7.1, 3.02]], "Fe": [[3.09, 9.15, 2.62], [10.08, 4.47, 0.66], [6.44, 8.75, 2.52], [3.97, 4.51, 9.29], [2.72, 3.14, 3.47], [2.26, 7.85, 0.68], [4.48, 7.17, 2.22], [6.52, 4.72, 8.49], [1.81, 5.57, 9.54], [5.33, 6.51, 4.63], [2.16, 3.14, 0.92], [2.88, 5.44, 4.45], [3.09, 9.57, 9.14], [4.46, 3.32, 1.42], [0.35, 4.39, 8.07], [0.49, 9.17, 9.45], [8.63, 3.76, 6.41], [1.91, 8.99, 4.69], [7.19, 2.01, 7.75]], "Si": [[5.09, 8.6, 8.23], [3.71, 1.89, 9.61], [2.77, 5.14, 7.01], [7.54, 7.42, 4.45], [8.76, 4.23, 2.77]]}}, "density": {"method": "The volume that VASP's r²SCAN gave after the learned potential's quench.", "known_error": "Against 31 measured amorphous metals it was 3% high on average, and its root-mean-square error in a change was 9%.", "g_per_cm3": 8.05}}